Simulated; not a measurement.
{"film": "amorphous Al₂O₃", "guest": "In", "charge": "+1", "method": "Plane-wave PAW DFT in our DFT code, at Γ, in fixed periodic cells with one added atom of the guest. Many starts were proposed by a learned potential, and r²SCAN found every structure here, with a cutoff of 330 eV, coarse grids and a held total spin. Energies are single points at those structures, with a free spin and the program's search for lower electronic states, in r²SCAN, r²SCAN+rVV10 and PBEsol at 570 eV, and in HSE06 and DD-PBE0 at 510 eV. (The cutoffs are smooth, and the program's warnings quote their upper ends, 10% higher.) Another method may prefer another site, spin or path than r²SCAN's. DD-PBE0 is PBE0 with 1/ε∞ of exact exchange, here 0.36. A full shell with a wide gap was tested for a magnetic state only in r²SCAN. There is no spin–orbit coupling, and no thermal or zero-point term. A cell's highest filled and lowest empty Kohn–Sham levels are given where they lie at the guest, shifted for its images, which can put them outside the gap.", "cells": "The film is modelled by 6 periodic cells, with no surface, which were chosen from 8 for a low energy and a wide gap. First the learned potential PET-MAD-S 1.6 quenched them from the melt at a median rate of about 60 K/ps, with springs to keep hot anions from pairing. r²SCAN, in an earlier build of our DFT code, then aged each by keeping whichever of over 100 local disturbances lowered it, and r²SCAN+rVV10 relaxed it to zero stress. This record uses 4 of them.", "check_against_measurements": "This film and charge haven't been checked. In the method's main check, which it missed, singly charged ions' barriers in SiO₂ and As₂Se₃ were about a quarter too low. Six looser comparisons were from 56% too low to 31% too high, and four disputed or doubtful measurements were missed by factors of 2 to 9.", "known_errors": "Cells' barriers scatter by a median 21% of their mean. A missed chain leaves a barrier too high, and a missed site too low. Searched twice as hard from another seed, 11 barriers under 2.8 eV moved by a mean of 7% (37% at worst). Higher ones are usually too high: 11 moved by a mean of 12% (39% at worst), mostly downwards. The RPA, at r²SCAN's structures, differed from 113 full shells' barriers by a mean of 4%, and VASP's r²SCAN from 14 barriers by 1%. In cells four times as large, 9 barriers at charge +1 moved by a mean of 1.4%, and 3 other saddles weren't found again. Real films have rarer and deeper traps, and other defects, than a few small cells do.", "film_alone": {"atoms_in_a_cell": {"Al": 44, "O": 66}, "density_g_per_cm3": 3.18, "r²SCAN_permittivity_at_Γ_as_a_median_of_three_cells": {"static": 7.99, "optical": 2.79}, "gap_at_Γ_eV": {"r²SCAN": 4.46, "r²SCAN+rVV10": 4.38, "PBEsol": 3.7, "HSE06": 5.53, "DD-PBE0": 7.41}}, "definitions": "A cell's barrier is the highest top on the lowest chain of hops found that takes the guest from its lowest site to a site at least 10 Å away, and counts from the lowest site. The search, in r²SCAN, pulled the guest from the low sites in many directions, ran elastic bands between some of them, converged the saddles that mattered, and relaxed to both sides of each. The other methods were run only at the first site and r²SCAN's one or two highest tops, so they can miss their own highest. It's that atom's own barrier, with no field and no other defect. The charge is the whole cell's, and the barrier has no correction for its images. The film's strain energy is that of its atoms as they stand, with the guest taken away, over the untouched film. Its lasting change compares the last site with the first, each emptied and relaxed. Two of the film's atoms count as bonded up to 0.33 Å over their covalent radii's sum, unless both are Si, Ge, B or P and they share two or more N, O or C neighbours. A bond is listed as broken or made only if their distance also changes by over 0.5 Å, and a metal's contacts with metals, Si or Ge aren't listed.", "this_charge's_mean_energy_over_the_stablest_at_mid-gap_eV": {"r²SCAN": 0.0, "HSE06": 0.0}, "methods_spread_percent_of_r²SCAN's": 14, "methods_agree_on_the_cells'_order": true, "rates": {"about": "log₁₀ of the rate a second of such a move, from each method's mean barrier, with an assumed prefactor of 10¹³ a second, no field, and the film and the charge unchanged. An error of 0.2 eV is 1.5 powers of ten at 400 °C.", "100 °C": {"r²SCAN": -42.4, "r²SCAN+rVV10": -42.4, "PBEsol": -35.2, "HSE06": -41.4, "DD-PBE0": -42.9, "r²SCAN's_slowest_and_fastest_cells": [-61.1, -23.6]}, "400 °C": {"r²SCAN": -17.7, "r²SCAN+rVV10": -17.7, "PBEsol": -13.7, "HSE06": -17.2, "DD-PBE0": -18.0, "r²SCAN's_slowest_and_fastest_cells": [-28.1, -7.3]}}, "by_cell": {"cell 1": {"search": "38 paths that a learned potential proposed, 526 pulls and 30 bands met 134 sites and 98 converged saddles, in 20,472 force calls, of which the last 4,626 gained little or nothing. It had gone on from a lower site that was found after it first ended.", "r²SCAN": {"lowest_site": {"film's_bonds_changed": {"broken": {"Al–O": 8}, "made": {"Al–O": 7}}, "neighbours_Å": "O 2.16, O 2.32, O 2.55, Al 3.03", "guest's_Bader_charge_e": 0.8, "cell's_moment_μB": 0, "highest_filled_level": {"over_the_film's_valence_edge_eV": 1.49, "share_on_the_guest": 0.43}, "film's_strain_energy_eV": 2.29}, "highest_top": {"distance_from_the_lowest_site_Å": 4.3, "film's_bonds_changed_since_then": {"broken": {"Al–O": 7}, "made": {"Al–O": 7}}, "neighbours_Å": "O 2.13, O 2.27, O 2.32, O 2.44, Al 2.70, Al 2.75", "guest's_Bader_charge_e": 0.83, "cell's_moment_μB": 0, "highest_filled_level": {"over_the_film's_valence_edge_eV": 1.85, "share_on_the_guest": 0.34}, "lowest_empty_level": {"over_the_film's_valence_edge_eV": 4.03, "share_on_the_guest": 0.37}, "film's_strain_energy_eV": 2.31, "atoms_within_3.6_Å_of_the_guest_xyz": "O -2.00 0.19 0.70; O 0.60 -2.16 0.36; O -0.49 2.25 0.27; O 2.08 -0.03 -1.27; Al 1.56 -1.80 -1.28; Al 2.31 1.48 -0.21; Al -1.57 0.00 2.40; O -0.21 1.10 2.75; O -1.06 -1.65 2.39; Al -2.36 2.00 0.24; Al 0.27 2.54 1.80; Al -1.10 -2.81 0.90; Al -0.29 2.83 -1.41; O 0.08 -2.12 -2.45; O 2.01 2.15 1.47; O -0.13 1.72 -2.83; O 1.66 2.51 -1.51; Al 1.61 1.12 -2.75; Al -3.47 -0.63 -0.14; O -2.68 -2.29 0.27"}, "hops": [{"top_eV": 1.15, "neighbours_at_the_top_Å": "O 2.35, O 2.45, O 2.53, Al 2.91", "next_site_eV": 0.37, "neighbours_there_Å": "O 2.37, O 2.44, O 2.64, Al 2.96", "guest_moves_Å": 1.0, "film's_largest_move_Å": 1.6, "lesser_sites_passed": 2}, {"top_eV": 3.96, "neighbours_at_the_top_Å": "O 2.13, O 2.27, O 2.32, O 2.44, Al 2.70, Al 2.75", "next_site_eV": 1.7, "neighbours_there_Å": "O 2.28, O 2.34, O 2.39, O 2.54, Al 2.60", "guest_moves_Å": 5.4, "film's_largest_move_Å": 0.3}, {"top_eV": 3.83, "next_site_eV": 3.53, "neighbours_there_Å": "O 2.30, O 2.33, O 2.54, O 2.56", "guest_moves_Å": 0.7, "film's_largest_move_Å": 3.1, "lesser_sites_passed": 4}, {"top_eV": 3.69, "neighbours_at_the_top_Å": "O 2.25, O 2.27, O 2.57, Al 2.75, Al 2.91", "next_site_eV": 2.8, "neighbours_there_Å": "O 2.06, Al 2.81, Al 2.90", "guest_moves_Å": 2.4, "film's_largest_move_Å": 1.3}, {"top_eV": 3.22, "top_is": "the highest point of a pull or a band, as no saddle converged", "neighbours_at_the_top_Å": "O 2.12, Al 2.73, Al 2.88", "next_site_eV": 3.03, "guest_moves_Å": 1.2, "film's_largest_move_Å": 1.0}], "film's_bonds_changed_at_the_end": {"broken": {"Al–O": 11}, "made": {"Al–O": 10}}, "lasting_change_in_the_film_eV": 1.79}}, "cell 2": {"search": "9 paths that a learned potential proposed, 347 pulls and 17 bands met 151 sites and 46 converged saddles, in 17,132 force calls, of which the last 5,131 gained little or nothing. It had gone on from a lower site that was found after it first ended.", "r²SCAN": {"lowest_site": {"film's_bonds_changed": {"broken": {"Al–O": 9}, "made": {"Al–O": 9}}, "neighbours_Å": "O 2.23, O 2.40, O 2.45, O 2.48, Al 3.07", "guest's_Bader_charge_e": 0.8, "cell's_moment_μB": 0, "highest_filled_level": {"over_the_film's_valence_edge_eV": 0.74, "share_on_the_guest": 0.47}, "film's_strain_energy_eV": 1.67, "atoms_within_3.6_Å_of_the_guest_xyz": "O -0.21 -1.84 1.25; O 2.22 -0.93 -0.09; O 1.18 0.77 2.00; O -1.75 0.07 1.77; O 2.13 1.90 -0.37; Al -1.95 -1.84 1.41; Al -2.93 0.62 0.50; Al -0.13 -1.20 -2.82; O -2.93 -1.13 0.01; Al 2.53 -0.65 1.89; Al 3.21 0.49 -0.71; Al 1.78 2.48 1.32; Al 2.01 -2.56 -0.80; O 1.12 -2.30 -2.25; O -2.96 1.13 -1.26; O 0.41 0.34 -3.41; O -2.46 2.34 0.73; O -1.87 -1.21 -2.70; O 0.18 3.29 1.34"}, "highest_top": {"distance_from_the_lowest_site_Å": 4.5, "film's_bonds_changed_since_then": {"broken": {"Al–O": 11}, "made": {"Al–O": 13}}, "guest's_Bader_charge_e": 0.75, "cell's_moment_μB": 0, "highest_filled_level": {"over_the_film's_valence_edge_eV": 0.8, "share_on_the_guest": 0.34}, "film's_strain_energy_eV": 4.85}, "hops": [{"top_eV": 2.12, "neighbours_at_the_top_Å": "O 2.19, O 2.35, O 2.40, O 2.44, Al 2.68", "next_site_eV": 1.53, "neighbours_there_Å": "O 2.17, O 2.32, O 2.43, O 2.44, Al 2.65, O 2.66", "guest_moves_Å": 2.4, "film's_largest_move_Å": 1.8, "lesser_sites_passed": 5}, {"top_eV": 5.49, "next_site_eV": 2.65, "neighbours_there_Å": "O 2.13, O 2.18, O 2.37, O 2.59, Al 2.65", "guest_moves_Å": 5.3, "film's_largest_move_Å": 1.1, "lesser_sites_passed": 5}, {"top_eV": 4.22, "next_site_eV": 2.2, "guest_moves_Å": 5.1, "film's_largest_move_Å": 1.2, "lesser_sites_passed": 4}, {"top_eV": 3.28, "next_site_eV": 2.34, "neighbours_there_Å": "O 2.30, O 2.35, O 2.44, O 2.48, Al 2.53, O 2.59, O 2.64", "guest_moves_Å": 4.0, "film's_largest_move_Å": 1.8, "lesser_sites_passed": 5}, {"top_eV": 3.0, "neighbours_at_the_top_Å": "O 2.32, O 2.39, O 2.44, O 2.54, Al 2.57, O 2.58", "next_site_eV": 1.98, "neighbours_there_Å": "O 2.12, O 2.30, O 2.55, O 2.59, Al 2.61, Al 2.91", "guest_moves_Å": 2.1, "film's_largest_move_Å": 1.8, "lesser_sites_passed": 3}, {"top_eV": 3.96, "neighbours_at_the_top_Å": "O 2.13, O 2.36, O 2.50, O 2.51, Al 2.79", "next_site_eV": 2.57, "guest_moves_Å": 3.4, "film's_largest_move_Å": 1.2, "lesser_sites_passed": 2}], "film's_bonds_changed_at_the_end": {"broken": {"Al–O": 11}, "made": {"Al–O": 11}}, "lasting_change_in_the_film_eV": -0.52}}, "cell 3": {"search": "6 paths that a learned potential proposed, 211 pulls and 7 bands met 97 sites and 30 converged saddles, in 8,533 force calls, of which the last 4,664 gained little or nothing.", "r²SCAN": {"lowest_site": {"film's_bonds_changed": {"broken": {"Al–O": 1}}, "neighbours_Å": "O 2.22, O 2.23, O 2.54, Al 2.74, Al 3.12", "guest's_Bader_charge_e": 0.77, "cell's_moment_μB": 0, "highest_filled_level": {"over_the_film's_valence_edge_eV": 0.74, "share_on_the_guest": 0.44}, "film's_strain_energy_eV": 1.16}, "highest_top": {"distance_from_the_lowest_site_Å": 6.5, "film's_bonds_changed_since_then": {"broken": {"Al–O": 3}, "made": {"Al–O": 6}}, "neighbours_Å": "O 2.13, O 2.37, Al 2.50, Al 2.61, O 2.65", "guest's_Bader_charge_e": 0.67, "cell's_moment_μB": 0, "highest_filled_level": {"over_the_film's_valence_edge_eV": 0.33, "share_on_the_guest": 0.33}, "lowest_empty_level": {"over_the_film's_valence_edge_eV": 3.91, "share_on_the_guest": 0.33}, "film's_strain_energy_eV": 2.85}, "hops": [{"top_eV": 0.36, "neighbours_at_the_top_Å": "O 2.22, O 2.46, Al 3.00, Al 3.12", "next_site_eV": 0.16, "neighbours_there_Å": "O 2.21, O 2.47, Al 3.09, Al 3.16", "guest_moves_Å": 0.2, "film's_largest_move_Å": 1.3}, {"top_eV": 4.03, "neighbours_at_the_top_Å": "O 2.07, O 2.14, O 2.48, Al 2.54, Al 2.95", "next_site_eV": 3.77, "neighbours_there_Å": "O 2.11, O 2.15, O 2.21, Al 2.60, Al 2.81, Al 2.97", "guest_moves_Å": 4.5, "film's_largest_move_Å": 1.0, "lesser_sites_passed": 1}, {"top_eV": 4.14, "neighbours_at_the_top_Å": "O 2.15, O 2.23, O 2.34, O 2.54, Al 2.58, Al 3.00", "next_site_eV": 3.39, "neighbours_there_Å": "O 2.16, O 2.23, O 2.28, O 2.48, Al 2.66, Al 2.79", "guest_moves_Å": 0.9, "film's_largest_move_Å": 1.2, "lesser_sites_passed": 1}, {"top_eV": 4.26, "neighbours_at_the_top_Å": "O 2.13, O 2.37, Al 2.50, Al 2.61, O 2.65", "next_site_eV": 3.03, "neighbours_there_Å": "O 2.13, O 2.16, O 2.19, Al 2.54, Al 2.69", "guest_moves_Å": 2.1, "film's_largest_move_Å": 0.9, "lesser_sites_passed": 2}, {"top_eV": 3.45, "neighbours_at_the_top_Å": "O 2.08, O 2.11, O 2.19, Al 2.54, Al 2.65", "next_site_eV": 3.06, "neighbours_there_Å": "O 2.07, O 2.13, O 2.17, Al 2.59, O 2.65", "guest_moves_Å": 0.2, "film's_largest_move_Å": 1.3, "lesser_sites_passed": 2}, {"top_eV": 3.28, "neighbours_at_the_top_Å": "O 2.06, O 2.12, O 2.16, Al 2.57, O 2.68", "next_site_eV": 0.19, "neighbours_there_Å": "O 2.21, O 2.24, O 2.58, Al 2.73", "guest_moves_Å": 3.7, "film's_largest_move_Å": 1.1, "lesser_sites_passed": 1}], "film's_bonds_changed_at_the_end": {"made": {"Al–O": 2}}, "lasting_change_in_the_film_eV": -0.37}}}, "doubts": ["Some of these results are doubtful; see the notes after them."], "notes_on_the_results": {"doubts": ["In cell 1 the guest leaves the film damaged, so a lower way probably exists, which may be a collective one.", "The search in cell 4 was still finding lower chains or sites near its end."]}, "run_times": ["further relaxations at one charge, in r²SCAN at the searches' cutoff, in our DFT code, 4 runs (111 atoms): 544 to 769 s each on 8 vCPUs (AMD EPYC, Intel Xeon).", "a stretch of the search for hops, in r²SCAN at the searches' cutoff, in our DFT code, 13 runs (111 atoms): 123 to 7,488 s each on 8 vCPUs (AMD EPYC, Intel Xeon).", "searches for saddles and their ends with a learned potential, and not DFT, 14 runs (111 atoms): 215 to 1,005 s each on one shared H100.", "saddles from proposed paths, in r²SCAN at the searches' cutoff, in our DFT code, 4 runs (111 atoms): 969 to 6,875 s each on 8 vCPUs (Intel Xeon).", "relaxations of the film with the guest taken out, in r²SCAN at the searches' cutoff, in our DFT code, 7 runs (110 atoms): 81 to 246 s each on 4 vCPUs (AMD EPYC, AMD EPYC 9755).", "single points in r²SCAN, with the search for lower states, in our DFT code, 19 runs (110 to 111 atoms): 48 to 323 s each on 8 vCPUs (AMD EPYC, AMD EPYC 9755).", "a stretch of the search for hops, in r²SCAN at the searches' cutoff, in our DFT code, 9 runs (111 atoms): 262 to 891 s each on one H100.", "saddles from proposed paths, in r²SCAN at the searches' cutoff, in our DFT code, 3 runs (111 atoms): 86 to 249 s each on one H100.", "single points in r²SCAN, then r²SCAN+rVV10, then PBEsol, with the search for lower states, in our DFT code, 11 runs (111 atoms): 51 to 89 s each on 8 vCPUs (AMD EPYC, AMD EPYC 9755, Intel Xeon).", "single points in HSE06, then DD-PBE0, with the search for lower states, in our DFT code (111 atoms): 165 s on 16 vCPUs (AMD EPYC 9755).", "single points in HSE06, then DD-PBE0, with the search for lower states, in our DFT code, 5 runs (111 atoms): 12 to 24 s each on one H200.", "bands that could complete a lower chain, in r²SCAN at the searches' cutoff, in our DFT code, 3 runs (111 atoms): 25 to 54 s each on one H100.", "single points in HSE06, then DD-PBE0, with the search for lower states, in our DFT code, 5 runs (111 atoms): 15 to 24 s each on one H100."]}